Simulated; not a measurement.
{"formula": "Li3CeU2S6", "space_group": "C2/m", "property": "Bader charges", "method": {"name": "r²SCAN, with Bader's analysis of the density", "program": "our DFT code", "known_error": "In our tests on over 100 crystals, our DFT code's and VASP's mean charges of an element differed by 0.01 e in the median, and by about 0.3 e at most, in perchlorates, where our DFT code's match a calculation with all the electrons."}, "notes": ["A Bader charge is not an oxidation state: in a salt it's usually smaller, and in an alloy it also counts how the atoms share the space.", "Our own script averages the atoms' charges, and gives any maximum of the density on a bond between two like atoms of a non-metal or metalloid to those atoms.", "Electrons between the atoms, as in an electride, count as an atom's unless the density has a maximum there.", "The values leave out spin–orbit coupling.", "The remaining notes are on the crystal's structure and ground state.", "r²SCAN leaves the 4f electron of trivalent Ce at the Fermi level, which can make an insulator a metal. A partly filled 4f shell has several states in r²SCAN, and a calculation can end in one that is up to 0.1 eV per atom above the lowest.", "A partly filled 5f shell has several states in r²SCAN, and a calculation can end in one that is up to 0.1 eV per atom above the lowest, with another gap and another ranking of the magnetic orders.", "The ground state's moments on uranium are the spins alone, without the orbital moments that spin–orbit coupling brings. The real moments on uranium, and their order, may be quite different, or they may vanish.", "r²SCAN puts the filled 5f levels of uranium too high and the empty ones too low, which can close a gap, and then makes its magnetic order unreliable.", "r²SCAN can give a metal moments that are too large, or that the real one lacks, and can choose the wrong order."], "caution": "The crystal's structure or ground state is in some doubt; see the notes after the results.", "values": {"mean_charges_e": {"Li": 0.91, "Ce": 1.79, "U": 1.92, "S": -1.39}, "mean_basin_volumes_Å3": {"Li": 4.0, "Ce": 20.1, "U": 20.8, "S": 31.3}}, "structure": {"cell": {"a": 6.936, "b": 12.059, "c": 6.662, "beta": 110.24}, "sites": [["Li", "2a", 0, 0, 0], ["Li", "4g", 0, 0.3296, 0], ["Ce", "2d", 0, 0.5, 0.5], ["U", "4h", 0, 0.1664, 0.5], ["S", "4i", 0.246, 0, 0.7583], ["S", "8j", 0.2451, 0.1699, 0.2436]], "relaxed_in": "r²SCAN", "starting_structure": "a calculated one from the Alexandria database"}, "ground_state": {"method": "r²SCAN", "program": "our DFT code", "energy_above_hull_meV_per_atom": 52, "magnetic_order": "ferromagnetic", "kind_of_order_is_decided_in_this_method": false}, "notes_on_the_results": {"notes": ["The remaining notes are on the crystal's structure and ground state.", "The magnetic order is undecided, since the lowest states are too close to rank with confidence.", "Spin–orbit coupling takes the ground state's density of states at the Fermi level from 0.12 to 0.17 per eV per atom."]}, "run_times": {"this_property": ["Our DFT code, r²SCAN single point with Bader charges (12 atoms, 392 k-points, spin-polarised): 2.6 min on 16 vCPUs (Intel Xeon)."]}}